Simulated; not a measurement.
{"formula": "Gd2LuSbO7", "space_group": "Imma", "property": "electric field gradients and quadrupole couplings", "method": {"name": "r²SCAN", "program": "dft", "known_error": "In our tests on 74 crystals, none a known magnet or with a U, 83 quadrupole couplings lay typically 10% from the measured ones, but small ones can be far off, and in four salts with nearly degenerate d orbitals Fe's Mössbauer splittings were mostly 1.6 to 3 times too large."}, "notes": ["The gradients are for atoms at rest. Vzz is the tensor's principal value of largest size. A coupling is the size of eQVzz/h, for the isotope's tabulated quadrupole moment Q (Stone, IAEA, INDC(NDS)-0833, 2021). A site's number counts its element's sites in the structure's order.", "Spin–orbit coupling is left out, which can move the gradients at and beside Gd, Lu and Sb. In our tests it moved some heavy elements' by next to nothing, and Bi's in Bi₂Se₃ by over half.", "The gradient at Gd1 and Gd2 is less sure than the known error says: in our tests on three metals, Gd's was 0.4 to 1.6 times the measured one.", "The gradients are those of the magnetic state, whose order, uneven filling of the orbitals or slight distortion can give a site a gradient or an asymmetry that the structure's symmetry forbids. Where it makes a site's atoms differ, the largest is given. An NQR line leaves out the hyperfine field of that order, which would split it.", "The remaining notes are on the crystal's structure and ground state.", "The gap in r²SCAN is typically 20 to 30% too narrow, by our tests.", "With spin–orbit coupling a gap in r²SCAN is usually too narrow, so it needn't be nearer the real one than the gap without.", "r²SCAN can choose the wrong magnetic order, or give one to a crystal that really has none."], "caution": "Some of these results are doubtful; see the notes after them.", "structure": {"cell": {"a": 7.42, "b": 7.534, "c": 10.561}, "sites": [["Gd", "4a", 0, 0, 0], ["Gd", "4c", 0.25, 0.25, 0.25], ["Lu", "4d", 0.25, 0.25, 0.75], ["Sb", "4b", 0, 0, 0.5], ["O", "4e", 0, 0.25, 0.1309], ["O", "4e", 0, 0.25, 0.4388], ["O", "4e", 0, 0.25, 0.8592], ["O", "16j", 0.1964, 0.0225, 0.6247]], "relaxed_in": "r²SCAN", "starting_structure": "a guess, made by putting other elements into another crystal's structure, and relaxing or resizing it with learned potentials"}, "values": {"sites": {"Gd1": {"Vzz_1e21_V_per_m2": -18.4, "asymmetry": 0.92, "isotope": "155Gd", "quadrupole_coupling_size_MHz": 566, "highest_NQR_line_MHz": 320}, "Gd2": {"Vzz_1e21_V_per_m2": -25.6, "asymmetry": 0.7, "isotope": "155Gd", "quadrupole_coupling_size_MHz": 786, "highest_NQR_line_MHz": 423}, "Lu": {"Vzz_1e21_V_per_m2": 31.2, "asymmetry": 0.25, "isotope": "175Lu", "quadrupole_coupling_size_MHz": 2635, "highest_NQR_line_MHz": 561}, "Sb": {"Vzz_1e21_V_per_m2": 10.3, "asymmetry": 0.39, "Vzz_axis": "at 78° to its shortest bond (to O)", "isotope": "121Sb", "quadrupole_coupling_size_MHz": 136, "highest_NQR_line_MHz": 39.5}, "O1": {"Vzz_1e21_V_per_m2": 1.08, "asymmetry": 0.73, "isotope": "17O", "quadrupole_coupling_size_MHz": 0.669, "highest_NQR_line_MHz": 0.185}, "O2": {"Vzz_1e21_V_per_m2": -8.04, "asymmetry": 0.92, "isotope": "17O", "quadrupole_coupling_size_MHz": 4.98, "highest_NQR_line_MHz": 1.33}, "O3": {"Vzz_1e21_V_per_m2": -2.54, "asymmetry": 0.29, "isotope": "17O", "quadrupole_coupling_size_MHz": 1.57, "highest_NQR_line_MHz": 0.465}, "O4": {"Vzz_1e21_V_per_m2": 7.53, "asymmetry": 0.08, "isotope": "17O", "quadrupole_coupling_size_MHz": 4.66, "highest_NQR_line_MHz": 1.4}}}, "ground_state": {"method": "r²SCAN", "program": "dft", "energy_above_hull_meV_per_atom": 8, "magnetic_order": "antiferromagnetic"}, "notes_on_the_results": {"notes": ["By Löwdin's projections, Sb's p orbital along the axis of Vzz holds 0.59 electrons, and the two across it 0.59 each on average. These counts move charge from anions to cations, so they compare only between sites with like neighbours, and to about 0.03 electron. In our tests an imbalance of under 0.2 electron followed the gradient poorly.", "Where the asymmetry is near 1, Vzz's sign and axis say little."]}, "run_times": {"this_property": ["r²SCAN single point with electric field gradients (22 atoms, 5×5×5 k-mesh, spin-polarised): 2.1 min on 16 vCPUs (Intel Xeon).", "r²SCAN single point (22 atoms, 5×5×5 k-mesh, spin-polarised): 2.4 min on 16 vCPUs (Intel Xeon).", "Together these used 71 vCPU-minutes."]}}